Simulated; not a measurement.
{"formula": "CaAl2SiO6", "space_group": "Cc", "property": "lattice thermal conductivity", "of": {"temperature_K": 300}, "method": {"name": "the phonons' Boltzmann equation with three-phonon, four-phonon and isotope scattering, and wave-like tunnelling between branches, on forces from r²SCAN", "program": "The DFT code, phono3py 4.13 and FourPhonon 1.3, with our own scripts for the force constants", "known_error": "In our test of r²SCAN near 300 K on 44 crystals that are bonded in three dimensions, it lay typically 13% above single crystals' measured values and 50% above polycrystals', and one in ten was off by a factor of 2."}, "notes": ["The crystal is taken as perfectly ordered, and any mixing of its elements on one kind of site, as in a solid solution, would usually lower the conductivity, and greatly if their masses differ widely.", "The conductivity is a mean over directions, for the perfect lattice as it is at 0 K, whether or not that survives to this temperature.", "The force constants were fitted to the forces in 142 randomly displaced supercells, with Born charges found by perturbation theory with r²SCAN.", "The strongest bonds set the cubic forces' share, which says little of a loosely held atom.", "The carriers' medians are weighted by the heat that each mode carries, and that of the free path needn't be the product of the other two. These medians follow whichever modes still carry the heat, so more scattering can raise them.", "Branches are counted from the lowest at each wavevector.", "The phonons' mesh has 350 wavevectors, and a listed mode's share of the heat is that of all its equivalent wavevectors together. The modes nearest Γ also stand for the longer waves that the mesh misses, so their shares, and those of the lowest frequencies, depend on the mesh.", "Tunnelling between branches is in the conductivity, and is left out of the shares of the heat and of the medians.", "The grains' walls are taken to scatter every phonon. The values by axis within one grain have the bulk crystal's tunnelling.", "An element's sites are numbered in the order in which the structure lists them.", "Wavevectors q are in the reciprocal axes of the conventional cell.", "The remaining notes are on the crystal's structure and ground state.", "The gap in r²SCAN is typically 20 to 30% too narrow, by our tests."], "caution": "The crystal's structure or ground state is in some doubt; see the notes after the results.", "structure": {"cell": {"a": 9.631, "b": 8.631, "c": 5.268, "beta": 105.91}, "sites": [["Ca", "4a", 0, 0.1866, 0], ["Al", "4a", 0.0081, 0.4107, 0.5208], ["Al", "4a", 0.2972, 0.402, 0.9695], ["Si", "4a", 0.2223, 0.0963, 0.5418], ["O", "4a", 0.1065, 0.4266, 0.8833], ["O", "4a", 0.1402, 0.2576, 0.4626], ["O", "4a", 0.1626, 0.0111, 0.7714], ["O", "4a", 0.3737, 0.4742, 0.7329], ["O", "4a", 0.3719, 0.2226, 0.0802], ["O", "4a", 0.3973, 0.0898, 0.634]], "relaxed_in": "r²SCAN", "starting_structure": "a calculated one from the Materials Project"}, "values": {"conductivity_W_per_m_K": 8.3, "conductivity_by_axis_W_per_m_K": {"a": 7.7, "b": 8.0, "c": 8.8}, "principal_conductivities_W_per_m_K": [7.6, 8.0, 9.2], "isotopically_pure_conductivity_W_per_m_K": 8.3, "conductivity_in_100_nm_grains_W_per_m_K": 5.6, "conductivity_by_axis_within_one_100_nm_grain_W_per_m_K": {"a": 4.9, "b": 5.2, "c": 6.6}, "frequency_below_which_heat_is_carried_in_100_nm_grains_cm-1": {"50%": 112, "90%": 324}, "percent_of_heat_by_the_lowest_three_branches_in_100_nm_grains": 69, "lattice_thermal_diffusivity_mm2_per_s": 3.2, "isochoric_heat_capacity_MJ_per_m3_K": 2.6, "heat_carriers": {"median_free_path_nm": 40, "median_speed_km_per_s": 4.7, "median_lifetime_ps": 7.7, "percent_of_heat_capacity_that_carries_half_the_heat": 0.67}, "frequency_below_which_heat_is_carried_cm-1": {"50%": 93, "90%": 269}, "percent_of_heat_by_frequency_cm-1": {"0 to 50": 11, "50 to 100": 44, "100 to 150": 23, "150 to 200": 7, "200 to 250": 3, "250 to 300": 3, "300 to 350": 3, "350 to 400": 2, "over 400": 4}, "percent_of_heat_by_branch": {"1": 25, "2": 30, "3": 24, "4": 2, "5": 1, "6": 1, "7 to 60": 16}, "modes_that_carry_the_most_heat": [{"branch": 3, "at": "q = (1/5, 0, 0)", "equivalent_wavevectors": 2, "frequency_cm-1": 64, "speed_km_per_s": 8.7, "lifetime_ps": 30, "percent_of_heat": 5.2}, {"branch": 3, "at": "q = (0, 1/5, 0)", "equivalent_wavevectors": 2, "frequency_cm-1": 66, "speed_km_per_s": 8.5, "lifetime_ps": 20, "percent_of_heat": 3.7}, {"branch": 2, "at": "q = (0, 1/5, 0)", "equivalent_wavevectors": 2, "frequency_cm-1": 44, "speed_km_per_s": 5.5, "lifetime_ps": 45, "percent_of_heat": 3.6}, {"branch": 3, "at": "q = (1/5, 1/5, 0)", "equivalent_wavevectors": 4, "frequency_cm-1": 94, "speed_km_per_s": 8.3, "lifetime_ps": 8.1, "percent_of_heat": 2.4}, {"branch": 2, "at": "q = (0, 0, 1/7)", "equivalent_wavevectors": 2, "frequency_cm-1": 52, "speed_km_per_s": 5.4, "lifetime_ps": 23, "percent_of_heat": 2.1}, {"branch": 2, "at": "q = (1/5, 1/5, 0)", "equivalent_wavevectors": 4, "frequency_cm-1": 52, "speed_km_per_s": 4.8, "lifetime_ps": 20, "percent_of_heat": 2.0}, {"branch": 1, "at": "q = (1/5, 1/5, −1/7)", "equivalent_wavevectors": 4, "frequency_cm-1": 60, "speed_km_per_s": 4.5, "lifetime_ps": 22, "percent_of_heat": 2.0}, {"branch": 1, "at": "q = (1/5, 1/5, 0)", "equivalent_wavevectors": 4, "frequency_cm-1": 51, "speed_km_per_s": 4.8, "lifetime_ps": 20, "percent_of_heat": 1.9}], "heat_capacity_weighted_anharmonic_linewidth_percent_of_frequency": 1.3, "cubic_forces_at_classical_thermal_displacements_percent_of_harmonic": 13, "four_phonon_percent_of_heat_carrying_phonons_scattering": 4, "tunnelling_percent_of_conductivity": 7}, "ground_state": {"method": "r²SCAN", "program": "dft", "energy_above_hull_meV_per_atom": 56, "magnetic_order": "none"}, "notes_on_the_results": {"notes": ["The direction of the lowest principal value lies 14° from a.", "The conductivity would be 4% higher without four-phonon scattering, and unchanged in the relaxation-time approximation.", "Our own correction for the longest sound waves, which phono3py's mesh samples poorly, gives 16% of the conductivity.", "Tunnelling isn't calculated again for the mean values without four-phonon scattering, with one isotope of each element and in grains, but is held at 0.59 W/(m K).", "By the fitted force constants, the lowest optical mode at Γ is 142 cm⁻¹, with 69% of its kinetic energy on Ca, 13% on O and 10% on Al; and the lowest mode of the waves that double the cell, at q = (1/2, 1/2, 0), is 106 cm⁻¹, with 35% of its kinetic energy on O, 28% on Ca, 25% on Al (15% on Al1 and 10% on Al2) and 12% on Si.", "A separate calculation of its harmonic spectrum, by frozen waves, found no imaginary mode at its own wavevectors.", "The remaining notes are on the crystal's structure and ground state.", "Another structure of this formula, one from the Materials Project in space group C2, lies 36 meV per atom below the crystal."]}, "run_times": {"this_property": ["Drawing of randomly displaced supercells: 4 s on 4 vCPUs (AMD EPYC).", "r²SCAN single point, 124 runs: from 6 s (60 atoms, 2×2×2 k-mesh) to 21 s (100 atoms, 2×2×2 k-mesh) on 16 vCPUs (AMD EPYC), summing to 24 min.", "r²SCAN single point, 22 runs: from 15 s (60 atoms, 6 k-points) to 27 s (100 atoms, 2 k-points) on 4 vCPUs (AMD EPYC), summing to 7.8 min.", "r²SCAN DFPT permittivity and Born charges with their ground state (20 atoms, 45 k-points, further k-points of its own for the field's response): 16 s on 16 vCPUs (AMD EPYC).", "phono3py and FourPhonon, phonon Boltzmann transport with three-phonon scattering and randomly sampled four-phonon processes, after a fit of force constants to given forces (20 atoms, 350 three-phonon q-points): 11 min on 16 vCPUs (Intel Xeon).", "Together these used 9.8 vCPU-hours."]}}